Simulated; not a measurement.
{"property": "binding of a point defect to a dislocation", "host": "GaN", "host_structure": "wurtzite", "dislocation": "threading screw (c-type) dislocation", "burgers_vector": "[0001], 5.18 Å long", "line": "[0001]", "form": "a bonding that the learned potential proposed", "defect": "Ga vacancy", "series": ["Substitutes for Ga, and its vacancy, at the threading screw (c-type) dislocation in GaN, by defect", "Ga vacancy at the dislocations of GaN, by dislocation"], "definition": "The defect's energy in the perfect crystal less that at its best place found at the core, each over the same cell without it, so that a positive value means attraction. The defect is defined by the atoms added and removed, and may take any shape. The main value has the Fermi level at the middle of each method's own gap, and on each side the charge that HSE06 makes stable there, among those found. The cores' own bands keep their filling.", "cell": "A periodic cell of 672 atoms, 10.4 Å long along the line, has two straight dislocations of opposite sign. Each lies 18 Å from the nearest other, and the cell was strained to cancel its mean stress, except along the line. One dislocation takes the defect.", "method": "Plane-wave PAW DFT in our DFT code, at 0 K, with no vibrations or spin–orbit coupling. Every run has a cutoff of 330 eV (the middle of its fade, and below the program's default for many elements) and Gaussian smearing of 0.01 eV. r²SCAN relaxed the structures, at its own lattice. The values in HSE06 and a dielectric-dependent r²SCAN hybrid (18.4% exact exchange, which is 1/ε∞ in r²SCAN) are single points on those. Each supercell's energy follows our DFT code's search for lower electronic states, magnetic ones included. The reference is a perfect supercell of 672 atoms with the same length along the line. Forces are under 0.02 eV/Å, at the k-point (¼, ¼, ¼). Charged cells have Kumagai and Oba's correction, with r²SCAN's static permittivity (a mean of 9.9), and the two cells are aligned by the potential at the atoms farthest from the cores. A charge counts only where our own test finds its carriers bound to the defect, and not spread through the cell or along a core. A carrier that only a hybrid's own relaxation would trap is missed.", "search": "At the core the learned potential PET-MAD made 62 relaxations, from unlike sites and from random leaps. At each charge of the main search another learned potential relaxed 42 starts. In 192 more in all, a neighbour had filled the vacancy. DFT relaxed 53 structures: the lowest of those and some sites picked for their strain or bonding, and at other charges its own lowest and some with a bond opened. The perfect crystal was searched likewise, with 13 in DFT.", "known_errors": "This kind of calculation missed its small check against measurements. In Si, r²SCAN binds neutral O 44% and neutral B 90% more strongly than measured, and neutral Au 53% more weakly, though measurements average over sites. A weaker check of sites, mostly against images of nitride alloys, passed with 9 of 10: in eight cases in GaN, AlN and diamond (four from one experiment) r²SCAN puts the solute on the observed side of the core, as its size alone would, and in GaN it picks the dislocation that gathers more Al, but not the one that gathers more Mg. Binding energies in other hosts, and the charge levels, are unchecked. In 15 repeats, a cell with 1.8 times the atoms changed r²SCAN's binding by 0.025 eV (3%) on average, and by up to 0.08 eV (20%) for a charged dopant in GaAs. In 5, a longer line changed it by 0.016 eV (1%) on average. In 29 random cases, two searches from different seeds, one twice as wide and neither with exchanges of atoms, gave main values within 0.05 eV in 25. For a vacancy and an interstitial in SiC they differed by 0.6 and 0.7 eV (19 and 66%). In 6 cases the energy at some charge differed by over 0.1 eV, so the other charges and the levels are less sure. On 67 bindings in 14 semiconductors, r²SCAN in VASP differed by 0.024 eV (2%) on average, and at most by 0.18 eV (43%), for Cu in InP. That leaves out five in which VASP ended in another spin state, and those in which it gave no value. In 58 tests of r²SCAN, PBEsol and RPBE on small cells, these settings gave forces within 0.5% of those at 600 eV with the default cores.", "charge": {"at_the_core": 1, "in_the_perfect_crystal": -1}, "binding_energy_eV": {"r²SCAN": 6.14, "HSE06": 6.86, "dielectric-dependent r²SCAN hybrid": 6.44}, "agreement": "All find attraction. They span 0.72 eV, or 11% of their mean size.", "by_charge": {"+3": {"r²SCAN at the core": "1 N + 2 Ga at 1.86–2.07 Å from the defect's middle, 0.0 μB, but not stable while the clean core is neutral, so the core itself may hold these carriers", "r²SCAN in the perfect crystal": "1 N + 3 Ga at 2.09–2.31 Å from the defect's middle, 0.0 μB"}, "+2": {"r²SCAN at the core": "1 N at 1.70 Å from the defect's middle, 1.0 μB, but not stable while the clean core is neutral, so the core itself may hold these carriers", "r²SCAN in the perfect crystal": "3 Ga + 1 N at 2.02–2.12 Å from the defect's middle, 1.0 μB, and metastable, as freeing carriers to a band gains 0.17 eV"}, "+1": {"r²SCAN at the core": "3 N + 2 Ga at 1.13–2.17 Å from the defect's middle, 0.0 μB", "r²SCAN in the perfect crystal": "4 N at 2.19–2.20 Å from the defect's middle, 0.0 μB", "binding_eV": {"r²SCAN": 7.45, "HSE06": 7.88}}, "0": {"r²SCAN at the core": "2 N + 2 Ga at 1.69–2.14 Å from the defect's middle, 1.0 μB", "r²SCAN in the perfect crystal": "4 N at 2.13–2.14 Å from the defect's middle, 3.0 μB", "binding_eV": {"r²SCAN": 6.36, "HSE06": 6.77}}, "−1": {"r²SCAN at the core": "2 Ga + 3 N at 1.58–2.14 Å from the defect's middle, 0.0 μB", "r²SCAN in the perfect crystal": "4 N at 2.06–2.18 Å from the defect's middle, 2.0 μB", "binding_eV": {"r²SCAN": 5.82, "HSE06": 6.13}}, "−2": {"r²SCAN at the core": "2 Ga + 3 N at 1.47–2.17 Å from the defect's middle, 1.0 μB, and metastable, as freeing carriers to a band gains 0.45 eV", "r²SCAN in the perfect crystal": "4 N at 2.11–2.18 Å from the defect's middle, 1.0 μB"}, "−3": {"r²SCAN at the core": "3 N + 1 Ga at 1.64–2.05 Å from the defect's middle, 0.0 μB, and metastable, as freeing carriers to a band gains 0.82 eV", "r²SCAN in the perfect crystal": "4 N at 2.09–2.17 Å from the defect's middle, 0.0 μB"}}, "charge_levels": {"about": "Transitions between the charges that count, in eV above the perfect crystal's valence edge, so with no shallow, hydrogen-like ones. HSE06 has only the charges that r²SCAN makes stable, or nearly so, in or near its gap, at the core or in the crystal. The core's are given only within the window in which the clean core stays neutral, as judged by the clean array's bands and by opening a bond to trap two carriers, with like trials of one.", "r²SCAN": {"crystal's_gap": 2.37, "in_the_perfect_crystal": {"+3/0": 0.07, "0/−1": 1.0, "−1/−2": 1.33, "−2/−3": 1.77}, "window": [1.02, 2.25], "at_the_core": {"+1/0": 1.14, "0/−1": 1.55}, "binding_eV_with_the_Fermi_level_at_the_window's_ends": [6.47, 4.41]}, "HSE06": {"crystal's_gap": 3.21, "in_the_perfect_crystal": {"+3/0": 0.79, "0/−1": 1.47, "−1/−2": 1.78, "−2/−3": 2.27}, "window": [1.36, 3.07], "at_the_core": {"+1/0": 1.83, "0/−1": 2.11}, "binding_eV_with_the_Fermi_level_at_the_window's_ends": [7.25, 4.04]}}, "by_place": {"about": "r²SCAN's binding at each unlike place that it relaxed, with the charge −3 there and in the perfect crystal. It leaves out 5 where the defect didn't hold that charge or the other dislocation changed, which may be lower.", "columns": ["x from the core's middle (Å)", "y", "the clean site's volume (% over the crystal's)", "nearest atoms", "binding (eV)"], "rows": [[-1.3, 0.2, 7.6, "3 N + 1 Ga at 1.64–2.05 Å from the defect's middle", 3.35], [1.9, 0.4, -2.9, "2 Ga + 3 N at 1.72–2.08 Å from the defect's middle", 3.34], [0.0, -0.7, 9.0, "1 Ga + 2 N at 1.37–1.92 Å from the defect's middle", 2.26], [-10.8, -8.9, 0.0, "4 N at 2.09–2.17 Å from the defect's middle", 0.01, "between the dislocations"]]}, "structures_in_r²SCAN": {"about": "Of the main states. Atoms are given in Å from the middle of the defect, with z along the line, and at the core y normal to {1-100}. The crystal's nearest neighbours are 1.95 Å apart.", "clean_core": {"period_ang": 5.18, "in_5.18_ang_of_line": {"rings_of_3_4_5_or_7_atoms": {"4": 2, "7": 12}, "atoms_without_their_four_usual_neighbours": {"Ga bonded to 1 Ga and 3 N": 2, "N bonded to 3 Ga and 1 N": 2}}, "shortest_and_longest_bonds_ang": {"Ga–N": [1.88, 2.18], "Ga–Ga": [2.25, 2.25], "N–N": [1.48, 1.48]}, "least_and_greatest_bond_angle_deg": [73, 135]}, "at_the_core": {"ang_from_the_core's_middle": 1.2, "clean_site's_Voronoi_volume_percent_over_the_crystal's": 7.6, "clean_site's_neighbours": {"Ga": 1, "N": 3}, "electron's_potential_energy_at_the_clean_site_over_the_far_atoms'_eV": 0.17, "nearest_atoms": "3 N + 2 Ga at 1.13–2.17 Å from the defect's middle", "ang_off_its_site": 0.57, "host_atoms_that_moved_over_0.3_bonds": 3, "moment_added_to_the_cell_muB": 0.0, "charge_correction_eV": 0.06, "atoms": ["N -0.61 -0.25 0.91", "N 0.75 -0.75 0.80", "N -1.47 -0.82 -0.22", "Ga 1.30 -0.86 -1.04", "Ga -0.25 1.74 1.28", "N -0.29 1.94 -1.77", "Ga -1.53 -0.57 -2.55", "N 1.28 2.77 0.38", "N 2.99 0.10 -0.74", "Ga 1.31 -2.61 1.30", "Ga -1.71 -2.72 0.53", "Ga -1.86 -0.85 2.56", "Ga -3.27 0.12 -0.19", "N 1.16 -0.57 -3.20", "Ga -1.74 2.87 -0.94", "N -1.82 2.80 1.03", "Ga 2.96 1.83 0.40"]}, "in_the_perfect_crystal": {"nearest_atoms": "4 N at 2.06–2.18 Å from the defect's middle", "ang_off_its_site": 0.0, "host_atoms_that_moved_over_0.3_bonds": 0, "moment_added_to_the_cell_muB": 2.0, "charge_correction_eV": 0.06, "atoms": ["N 0.02 0.01 2.06", "N -1.71 -0.99 -0.72", "N 1.78 -1.02 -0.73", "N 0.00 2.05 -0.73", "Ga -1.55 -0.90 2.53", "Ga 1.56 -0.90 2.56", "Ga 0.00 1.80 2.56", "Ga -3.14 -0.01 -0.02", "Ga -1.58 -2.71 -0.02", "Ga -1.59 -0.92 -2.58", "Ga 1.56 -2.77 0.01", "Ga -1.62 2.74 0.01", "Ga 3.19 0.02 0.02", "Ga 1.61 2.75 0.02", "Ga 1.57 -0.91 -2.63", "Ga -0.01 1.81 -2.63", "N -0.01 0.00 -3.27"]}}, "run_times": ["r²SCAN relaxation of the host alone in the dipole's cell, with a search for lower electronic states, in our DFT code (672 atoms): 733 s on 32 vCPUs (AMD EPYC).", "a search of a defect's sites and shapes, with the learned potential PET-MAD, 2 runs (672 atoms): 213 to 603 s each on 16 vCPUs (AMD EPYC).", "r²SCAN relaxation of the defect in the dipole's cell, with a search for lower electronic states, in our DFT code, 43 runs (671 atoms): 913 to 11,354 s each on 32 vCPUs (AMD EPYC, Intel Xeon).", "relaxations with a learned potential, and not DFT, 26 runs (671 atoms): 6 to 25 s each on one shared H100.", "r²SCAN relaxation of the defect in the dipole's cell, with a search for lower electronic states, in our DFT code, 10 runs (671 atoms): 40 to 245 s each on one H100.", "HSE06 single point of the defect in the dipole's cell, with a search for lower electronic states, in our DFT code, 7 runs (671 atoms): 83 to 97 s each on one H100.", "HSE06 single point of the host alone in the dipole's cell, with a search for lower electronic states, in our DFT code (672 atoms): 83 s on one H200.", "r²SCAN relaxation of carriers that the clean core traps, in the dipole's cell, with a search for lower electronic states, in our DFT code, 8 runs (672 atoms): 875 to 9,835 s each on 32 vCPUs (AMD EPYC, AMD EPYC 9755, Intel Xeon).", "HSE06 single point of carriers that the clean core traps, in the dipole's cell, with a search for lower electronic states, in our DFT code (672 atoms): 83 s on one H200.", "HSE06 single point of carriers that the clean core traps, in the dipole's cell, with a search for lower electronic states, in our DFT code, which lacked memory, which ended unfinished, 2 runs: 1,740 to 2,451 s each on 60 vCPUs (AMD EPYC).", "HSE06 single point of carriers that the clean core traps, in the dipole's cell, with a search for lower electronic states, in our DFT code, 2 runs (672 atoms): 4,085 to 4,305 s each on 32 vCPUs (Intel Xeon).", "dielectric-dependent r²SCAN hybrid single point of the defect in the dipole's cell, with a search for lower electronic states, in our DFT code (671 atoms): 106 s on one H100.", "dielectric-dependent r²SCAN hybrid single point of the host alone in the dipole's cell, with a search for lower electronic states, in our DFT code (672 atoms): 111 s on one H100.", "r²SCAN relaxation of the host alone in the perfect supercell, with a search for lower electronic states, in our DFT code (672 atoms): 531 s on 32 vCPUs (AMD EPYC).", "r²SCAN relaxation of the defect in the perfect supercell, with a search for lower electronic states, in our DFT code, 6 runs (671 atoms): 727 to 14,250 s each on 32 vCPUs (AMD EPYC, Intel Xeon).", "r²SCAN relaxation of the defect in the perfect supercell, with a search for lower electronic states, in our DFT code, 7 runs (671 atoms): 38 to 242 s each on one H100.", "HSE06 single point of the defect in the perfect supercell, with a search for lower electronic states, in our DFT code (671 atoms): 89 s on one H100.", "HSE06 single point of the host alone in the perfect supercell, with a search for lower electronic states, in our DFT code (672 atoms): 81 s on one H100.", "HSE06 single point of the defect in the perfect supercell, with a search for lower electronic states, in our DFT code, 5 runs (671 atoms): 81 to 95 s each on one H200.", "dielectric-dependent r²SCAN hybrid single point of the defect in the perfect supercell, with a search for lower electronic states, in our DFT code (671 atoms): 157 s on one H200.", "dielectric-dependent r²SCAN hybrid single point of the host alone in the perfect supercell, with a search for lower electronic states, in our DFT code (672 atoms): 99 s on one H200."]}